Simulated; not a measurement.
{"formula": "La2ZnScSe5", "space_group": "Cmc2_1", "property": "Bader charges", "method": {"name": "r²SCAN, with Bader's analysis of the density", "program": "our DFT code", "known_error": "In our tests on over 100 crystals, our DFT code's and VASP's mean charges of an element differed by 0.01 e in the median, and by about 0.3 e at most, in perchlorates, where our DFT code's match a calculation with all the electrons."}, "notes": ["Sites are numbered by element in the order of the structure's list, and are given only where an element's atoms differ by 0.05 e or more.", "A Bader charge is not an oxidation state: in a salt it's usually smaller, and in an alloy it also counts how the atoms share the space.", "Our own script averages the atoms' charges, and gives any maximum of the density on a bond between two like atoms of a non-metal or metalloid to those atoms.", "Electrons between the atoms, as in an electride, count as an atom's unless the density has a maximum there."], "values": {"mean_charges_e": {"La": 1.77, "Zn": 0.76, "Sc": 1.72, "Se": -1.21}, "charges_of_unlike_sites_e": {"Se1": -1.01, "Se2": -1.3, "Se3": -1.28, "Se4": -1.31, "Se5": -1.13}, "mean_basin_volumes_Å3": {"La": 22.2, "Zn": 13.5, "Sc": 11.2, "Se": 30.3}}, "structure": {"cell": {"a": 4.049, "b": 17.654, "c": 12.353}, "sites": [["La", "4a", 0, 0.1176, 0], ["La", "4a", 0, 0.1319, 0.3749], ["Zn", "4a", 0, 0.4445, 0.2405], ["Sc", "4a", 0, 0.1997, 0.6714], ["Se", "4a", 0, 0.0471, 0.6349], ["Se", "4a", 0, 0.2906, 0.0228], ["Se", "4a", 0, 0.3101, 0.3249], ["Se", "4a", 0, 0.353, 0.6836], ["Se", "4a", 0, 0.4964, 0.9143]], "relaxed_in": "r²SCAN", "starting_structure": "a calculated one from the Alexandria database"}, "ground_state": {"method": "r²SCAN", "program": "our DFT code", "energy_above_hull_meV_per_atom": 61, "magnetic_order": "none"}, "run_times": {"this_property": ["Our DFT code, r²SCAN single point with Bader charges (18 atoms, 192 k-points): 58 s on 16 vCPUs (Intel Xeon)."]}}